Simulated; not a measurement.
{"title": "Infrared bands before and after a step. SiH₂Cl₂(g) → SiH₂Cl* + Cl*, at two neighbouring top atoms (bare Si and bare Si) on otherwise H-covered Si(111)", "sort": "dissociative adsorption", "process": "epitaxy on Si from the vapour, or its doping, pretreatment or contamination", "equation": "SiH₂Cl₂(g) → SiH₂Cl* + Cl*", "surface": "H-covered Si(111): unreconstructed. Each dangling bond bears H, except at the reacting site. The site is two neighbouring top atoms (Si and Si), which are bare. What it costs to uncover a site isn't counted. In the equation, * marks a group on the surface.", "molecules": ["dichlorosilane"], "series": [{"series": "dissociative adsorption, as the face changes (reaction: SiH₂Cl₂(g) → SiH₂Cl* + Cl*; crystal: Si; cover of the other sites: H)", "what_changes": "the face", "here": "(111), at two neighbouring top atoms (bare Si and bare Si)"}, {"series": "dissociative adsorption, as the reaction changes (crystal: Si; face: (111); cover of the other sites: H; at two neighbouring top atoms (bare Si and bare Si))", "what_changes": "the reaction", "here": "SiH₂Cl₂(g) → SiH₂Cl* + Cl*"}], "method": {"structures": "The slab has 8 atomic layers, and was built at the bulk's r²SCAN+rVV10 lattice constants. Its lowest two layers are held, as is the underside's ending of H. The top's reconstruction and cover were chosen, and weren't tested against others. A learned potential (or in a few steps a rule) proposed the step's product, and r²SCAN+rVV10 in our DFT code relaxed it and the surface before the step. Lower forms may exist. The periodic cell is 11.53 by 11.53 Å at 120°, with about 10 Å of vacuum along z. For this record each method relaxed all but the 27 held atoms again, in that same cell, by our quasi-Newton optimiser on VASP's forces, to 0.015 eV/Å unless a doubt says otherwise.", "dft": "Plane-wave PAW DFT in VASP 6.6.1, with a cutoff of 520 eV, a 2×2 mesh of k-points shifted from Γ by 0.5 and 0.5 of a step, Gaussian smearing of 0.02 eV, a dipole correction, and no spin unless a note says so. A value is r²SCAN+rVV10's unless it names another method.", "vibrations": "Each method's force constants are from central differences of its forces, at ±0.03 Å, or ±0.015 Å for an H on C, N, O, F or another H. Only the atoms whose positions are listed move: the added and the reacting groups, some other groups whose bond to H the step stretches, shortens or turns, and some of the atoms that hold them. The others are held in place, and atoms that a translation of the slab relates share their constants.", "bands": "A band gathers nearby modes with one assignment, and gives their summed intensity and their mean wavenumber, weighted by the intensities of r²SCAN+rVV10's modes. Another method's modes, and those with every moving H replaced by D, are matched by overlap, and left out where that is poor. Modes under 300 cm⁻¹ aren't given, nor the slab's own, nor most that are dark because like groups move out of phase. A band's coupling is the kinetic energy that the held neighbours would have as free masses, as a share of its own. It's stated from 4%, where the band is less sure, and the band is left out from 8%, or from 30% for a ligand's own motion. Some that are given still lie among the slab's own phonons, and would mix with them.", "assignments": "Our code makes the assignments, by each bond's share of the potential energy and the bends' kinetic energies. Shares are rough for bends, and for bonds in a ring or a bridge, so a name with a share under half is unsure too. “On” lists a group's bonded neighbours, and a dash says nothing of a bond's order. Symmetric and antisymmetric compare a bridge's bonds to like atoms, and otherwise the like bonds of the atom that is named first. A force constant is the Cartesian one between the bond's two atoms, along the bond, and not a valence one.", "intensities": "An intensity is the usual double-harmonic one, per mole of cells, for only the named directions of the field. The normal one is from the slope of the whole cell's dipole, so it includes the slab's screening, and is that for a field in the vacuum. That slope is found from the forces in fields of ±0.1 V/Å. The in-plane one sums both directions, from PBEsol's Born charges by perturbation theory, with no dipole correction. These are rough on so few k-points, and what their sum misses zero by is taken off the slab's own heavy atoms. No in-plane one is given for a structure with spin, a gap under 0.5 eV or Born charges that failed our checks, where a band that looks weak may be strong for a field along the surface.", "anharmonicity": "“With anharmonicity” is an estimate for stretches of H, which takes each bond as a Morse oscillator whose exponent is from DFT's forces at ±0.06 Å, with one exponent for all of a carbon's H. It's rough for hydrogen-bonded groups."}, "known_errors": ["Against 31 measured bands of groups on semiconductors, r²SCAN+rVV10's wavenumbers (with anharmonicity for stretches of H, and otherwise harmonic) are a median 0.6% off, or 12 cm⁻¹, with 12 too high. 30 are within 6%, and the worst is 7% off. Of 23 differences of 20 cm⁻¹ or more between like bands, 23 have the right sign, and their median error is 30%. That passed our marks, which were a median of 2.5%, nine in ten within 6%, four signs in five, and differences to 50%.", "Intensities weren't checked on surfaces. In 21 measured bands of 8 small gases, r²SCAN+rVV10's are a median 18% off, and lie between 0.7 and 1.6 times the measured ones, which are themselves unsure by 10 to 20%.", "On 10 structures, letting one more shell of atoms move moved the bands above 1200 cm⁻¹ by a median of under 0.1% (at most 0.9%), and moved or split the lower ones by a median 0.7% (at most 7.4%). The former's intensities of over 10 km/mol changed by a median of under 1% (at most 87%).", "On 10 structures, a cutoff of 800 eV with finer grids (or on a metal a finer k-mesh and semicore shells) moved the bands above 1200 cm⁻¹ by a median 0.4% (at most 0.9%), and moved or split the lower ones by a median 0.2% (at most 2.1%). The former's intensities of over 10 km/mol changed by a median 3% (at most 25%).", "Wavenumbers are unscaled, and are for this one structure at rest, with its periodic images moving in phase. Overtones, Fermi resonances, line widths, temperature, other conformers and sites, and coupling to groups that are held are all left out."], "before_the_step": {"moving_atoms": "SiH", "modes_given": "3 of 6", "bands": [{"assignment": "Si–H stretch of SiH on three Si", "at": "Si4", "modes": 1, "harmonic_per_cm": {"r²SCAN+rVV10": 2147, "rev-vdW-DF2": 2072, "PBEsol": 2089}, "with_anharmonicity_per_cm": 2068, "harmonic_with_D_per_cm": 1544, "bond_Å": {"r²SCAN+rVV10": 1.495, "rev-vdW-DF2": 1.508, "PBEsol": 1.508}, "force_constant_eV_per_Å2": 15.9}, {"assignment": "bend of SiH on three Si", "at": "Si4", "modes": 2, "harmonic_per_cm": {"r²SCAN+rVV10": 629, "rev-vdW-DF2": 603, "PBEsol": 591}, "harmonic_with_D_per_cm": 469, "normal_intensity_km_per_mol": {"r²SCAN+rVV10": 0.0, "rev-vdW-DF2": 0.0, "PBEsol": 0.0}}], "agreement": "rev-vdW-DF2's wavenumbers lie a mean 3.8% below r²SCAN+rVV10's. PBEsol's wavenumbers lie a mean 4.4% below r²SCAN+rVV10's.", "positions_Å": "Si4 -1.92 5.55 16.41; H84 -1.93 5.55 17.91"}, "after_the_step": {"moving_atoms": "Si₄H₃Cl₂", "modes_given": "12 of 27", "bands": [{"assignment": "antisymmetric Si–H stretch of SiH₂ on Cl and Si", "at": "Si89", "modes": 1, "harmonic_per_cm": {"r²SCAN+rVV10": 2224, "rev-vdW-DF2": 2151, "PBEsol": 2152}, "with_anharmonicity_per_cm": 2146, "harmonic_with_D_per_cm": 1606, "normal_intensity_km_per_mol": {"r²SCAN+rVV10": 1.7, "rev-vdW-DF2": 1.3, "PBEsol": 1.3}, "bond_Å": {"r²SCAN+rVV10": 1.482, "rev-vdW-DF2": 1.494, "PBEsol": 1.497}, "force_constant_eV_per_Å2": 17.0}, {"assignment": "symmetric Si–H stretch of SiH₂ on Cl and Si", "at": "Si89", "modes": 1, "harmonic_per_cm": {"r²SCAN+rVV10": 2206, "rev-vdW-DF2": 2131, "PBEsol": 2131}, "with_anharmonicity_per_cm": 2128, "harmonic_with_D_per_cm": 1579, "bond_Å": {"r²SCAN+rVV10": 1.483, "rev-vdW-DF2": 1.496, "PBEsol": 1.499}, "force_constant_eV_per_Å2": 16.8}, {"assignment": "Si–H stretch of SiH on three Si", "at": "Si4", "modes": 1, "harmonic_per_cm": {"r²SCAN+rVV10": 2178, "rev-vdW-DF2": 2103, "PBEsol": 2110}, "with_anharmonicity_per_cm": 2100, "harmonic_with_D_per_cm": 1566, "in_plane_intensity_km_per_mol": {"PBEsol": 1.0}, "bond_Å": {"r²SCAN+rVV10": 1.49, "rev-vdW-DF2": 1.503, "PBEsol": 1.505}, "force_constant_eV_per_Å2": 16.3}, {"assignment": "scissor of SiH₂ on Cl and Si", "at": "Si89", "modes": 1, "harmonic_per_cm": {"r²SCAN+rVV10": 928, "rev-vdW-DF2": 894, "PBEsol": 872}, "harmonic_with_D_per_cm": 671}, {"assignment": "wag of SiH₂ on Cl and Si", "at": "Si89", "modes": 1, "harmonic_per_cm": {"r²SCAN+rVV10": 809, "rev-vdW-DF2": 776, "PBEsol": 757}, "harmonic_with_D_per_cm": 610}, {"assignment": "twist of SiH₂ on Cl and Si", "at": "Si89", "modes": 1, "harmonic_per_cm": {"r²SCAN+rVV10": 696, "rev-vdW-DF2": 664, "PBEsol": 653}, "harmonic_with_D_per_cm": 500, "normal_intensity_km_per_mol": {"r²SCAN+rVV10": 0.3, "rev-vdW-DF2": 0.4, "PBEsol": 0.2}}, {"assignment": "bend of SiH on three Si", "at": "Si4", "modes": 2, "harmonic_per_cm": {"r²SCAN+rVV10": 626, "rev-vdW-DF2": 602, "PBEsol": 587}, "range_per_cm": [621, 631], "harmonic_with_D_per_cm": 466, "normal_intensity_km_per_mol": {"r²SCAN+rVV10": 0.0, "rev-vdW-DF2": 0.0, "PBEsol": 0.0}}, {"assignment": "Si–Cl stretch of Cl on Si", "at": "Cl90 Cl91", "modes": 2, "harmonic_per_cm": {"r²SCAN+rVV10": 538, "rev-vdW-DF2": 515, "PBEsol": 529}, "range_per_cm": [513, 543], "by_field_per_cm": {"normal": 531, "in_plane": 542}, "harmonic_with_D_per_cm": 525, "bond_Å": {"r²SCAN+rVV10": 2.074, "rev-vdW-DF2": 2.093, "PBEsol": 2.079}, "force_constant_eV_per_Å2": 13.7}, {"assignment": "rock of SiH₂ on Cl and Si", "at": "Si89", "share_percent": 69, "mixed_with": "motion of the slab's own bonds (17%)", "modes": 1, "harmonic_per_cm": {"r²SCAN+rVV10": 487, "rev-vdW-DF2": 470, "PBEsol": 456}, "harmonic_with_D_per_cm": 408, "normal_intensity_km_per_mol": {"r²SCAN+rVV10": 0.3, "rev-vdW-DF2": 0.4, "PBEsol": 0.0}, "in_plane_intensity_km_per_mol": {"PBEsol": 0.9}}, {"assignment": "Si–Si stretch of SiH₂ on Cl and Si", "at": "Si89", "share_percent": 65, "mixed_with": "motion of the slab's own bonds (21%)", "coupling_percent": 5, "modes": 1, "harmonic_per_cm": {"r²SCAN+rVV10": 446, "rev-vdW-DF2": 431, "PBEsol": 434}, "harmonic_with_D_per_cm": 437, "normal_intensity_km_per_mol": {"r²SCAN+rVV10": 0.3, "rev-vdW-DF2": 0.4, "PBEsol": 0.4}, "bond_Å": {"r²SCAN+rVV10": 2.352, "rev-vdW-DF2": 2.363, "PBEsol": 2.354}, "force_constant_eV_per_Å2": 8.7}], "agreement": "rev-vdW-DF2's wavenumbers lie a mean 3.7% below r²SCAN+rVV10's, and it agrees on the order of 13 of 13 pairs of bands 20 to 200 cm⁻¹ apart. PBEsol's wavenumbers lie a mean 4.5% below r²SCAN+rVV10's, and it agrees on the order of 13 of 13 pairs of bands 20 to 200 cm⁻¹ apart.", "positions_Å": "Si1 0.00 2.22 16.36; Si4 -1.94 5.54 16.42; Si5 1.93 5.54 16.43; H84 -1.99 5.52 17.91; Si89 2.16 5.59 18.77; Cl90 0.01 2.24 18.45; Cl91 0.38 6.02 19.71; H92 2.65 4.29 19.29; H93 3.12 6.65 19.15"}, "difference_spectrum": {"about": "r²SCAN+rVV10's harmonic spectrum of the moving groups alone, after the step less before, for a field along the normal, with Gaussian lines 20 cm⁻¹ wide at half height. These are its largest peaks above 990 cm⁻¹ that come from the bands given, each as the km/mol of one line of the same height. A band that only shifts makes a loss beside a gain, though one of the two can be too low or too weak to be listed. Gases aren't included. Nor are any groups that were held, whose intensities can change by as much or more, as an adsorbate screens or turns them.", "peaks": [{"per_cm": 2206, "mostly": "symmetric Si–H stretch of SiH₂ on Cl and Si"}, {"per_cm": 2178, "mostly": "Si–H stretch of SiH on three Si"}, {"per_cm": 2147, "mostly": "Si–H stretch of SiH on three Si"}], "held_groups": "By PBEsol's forces in fields of ±0.1 V/Å, and with each bond as a local mode, the held bonds' stretches' summed normal intensity goes from 63 to 37 km/mol for 6 Si–H."}, "notes": ["The runs before the step had spin. They started from the moments of our DFT code's search for the lowest electronic state, and r²SCAN+rVV10's held the total moment at 0 μB. No other state was tried in VASP.", "Each run's warm-up is at the atoms' fixed density, where VASP warns that the stress and forces aren't correct. Those forces aren't used."], "run_times": ["r²SCAN+rVV10 relaxation in VASP, after a rough warm-up in PBEsol, 2 runs (88 to 93 atoms): 546 to 733 s each on 32 vCPUs (AMD EPYC).", "r²SCAN+rVV10 force constants and dipole derivatives by finite differences in VASP, after a rough warm-up in PBEsol, 4 runs (88 to 93 atoms): 1,361 to 6,587 s each on 32 vCPUs (AMD EPYC).", "r²SCAN+rVV10 forces in two fields along the normal in VASP, after a rough warm-up in PBEsol, 2 runs (88 to 93 atoms): 560 to 720 s each on 32 vCPUs (AMD EPYC).", "rev-vdW-DF2 relaxation in VASP, after a rough warm-up in PBEsol, 2 runs (88 to 93 atoms): 638 to 995 s each on 16 vCPUs (AMD EPYC).", "rev-vdW-DF2 force constants and dipole derivatives by finite differences in VASP, after a rough warm-up in PBEsol, 3 runs (88 to 93 atoms): 1,352 to 8,841 s each on 16 vCPUs (AMD EPYC, Intel Xeon).", "rev-vdW-DF2 forces in two fields along the normal in VASP, after a rough warm-up in PBEsol, 2 runs (88 to 93 atoms): 802 to 834 s each on 16 vCPUs (AMD EPYC).", "PBEsol relaxation in VASP, after a rough warm-up in PBEsol, 2 runs (88 to 93 atoms): 487 to 525 s each on 16 vCPUs (AMD EPYC).", "PBEsol force constants and dipole derivatives by finite differences in VASP, after a rough warm-up in PBEsol, 3 runs (88 to 93 atoms): 795 to 4,245 s each on 16 vCPUs (AMD EPYC, Intel Xeon).", "PBEsol forces in two fields along the normal in VASP, after a rough warm-up in PBEsol, 2 runs (88 to 93 atoms): 553 to 652 s each on 16 vCPUs (AMD EPYC, Intel Xeon).", "PBEsol Born charges by perturbation theory in VASP, after a rough warm-up in PBEsol (93 atoms): 1,183 s on 16 vCPUs (AMD EPYC)."]}